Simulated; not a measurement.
{"formula": "Ga2AlSb3", "space_group": "I-4m2", "property": "point defect", "of": {"defect": "Al on Ga's site"}, "method": {"name": "HSE06 supercell at one k-point, with the atoms held where r²SCAN+rVV10 left them after a search in PBEsol, and corrected for its size", "program": "VASP 6.6.1, with our DFT code for the band gap and the permittivities, and pydefect 0.10.1 for the correction", "known_error": "This sort of defect wasn't checked systematically, but donors' levels deeper than 0.1 eV were 0.3 eV from measured ones on average, and anion vacancies' 0.5 eV."}, "notes": ["Charges from +2 to −2 were calculated, in a supercell of 54 atoms whose images lie 13.0 Å apart. There, at one mean-value k-point, away from Γ, VASP relaxed 15 defect structures with PBEsol, and then, with r²SCAN+rVV10, the best at each charge that the defect held. A relaxation stops, often at its first step in the second functional, once it is predicted to gain under 4 meV more in the first or 8 meV in the second, and that gain is counted. One that runs out of steps may have up to 50 meV left. The size correction (after Kumagai and Oba) uses a static permittivity of 14.3 to 14.4 by axis.", "An electron that might trap itself beside it wasn't sought. Only the nearest neighbours are listed, so longer bonds may be left out.", "The remaining notes are on the crystal's structure and ground state.", "Without spin–orbit coupling, a narrow gap in r²SCAN+rVV10 of a compound of Sb, Te, Hg or Tl can be too wide as well as too narrow.", "With spin–orbit coupling a gap in r²SCAN+rVV10 is usually too narrow, so it needn't be nearer the real one than the gap without."], "values": {"host_band_gap_eV": 1.18, "stable_charges": [0], "transition_levels": []}, "structure": {"cell": {"a": 4.329, "c": 18.37}, "sites": [["Ga", "4e", 0, 0, 0.3328], ["Al", "2a", 0, 0, 0], ["Sb", "2c", 0, 0.5, 0.25], ["Sb", "4f", 0, 0.5, 0.584]], "relaxed_in": "r²SCAN+rVV10", "starting_structure": "a guess, made by putting other elements into another crystal's structure, and relaxing or resizing it with learned potentials"}, "ground_state": {"method": "r²SCAN+rVV10", "program": "our DFT code", "energy_above_hull_meV_per_atom": 3, "magnetic_order": "none"}, "notes_on_the_results": {"notes": ["VASP then ran HSE06 on one of the defect's structures and on the perfect cell, with the atoms held. Those are the states that were stable in r²SCAN or might become so, and the hybrid hasn't tested any other charge. The valence-band top is the perfect cell's highest level, moved by r²SCAN's step from its k-point to the true top, and the gap of 1.2 eV is HSE06's by our DFT code. These values leave out spin–orbit coupling, which narrows the ground state's gap by 0.21 eV.", "The defect is neutral at every Fermi level, with no level found in the gap. No positive state was found to be stable in the gap. No negative state was found to be stable in the gap.", "Counting from the valence-band top, the study from r²SCAN+rVV10's energies, in the same gap, has no level in the gap.", "At a charge of 0, it has 4 Sb at 2.66 Å, where Ga had 4 Sb at 2.65 Å."]}, "run_times": {"this_property": ["Our DFT code, r²SCAN single point, 2 runs (6 atoms): 6 s (64 k-points) and 9 s (243 k-points) on 4 vCPUs (AMD EPYC).", "Our DFT code, r²SCAN single point with band energies, 3 runs (6 atoms, 147 k-points): from 7 s (bands at 4 k-points) to 14 s (bands at 92 k-points) on 4 vCPUs (AMD EPYC), summing to 29 s.", "Our DFT code, HSE06 single point with band energies (6 atoms, 147 k-points, bands at 3 k-points): 72 s on 16 vCPUs (AMD EPYC).", "Our DFT code, r²SCAN DFPT Γ-point phonons, permittivity and Born charges with their ground state (6 atoms, 147 k-points, 1,176-point k-mesh for the density and further k-points of its own for the field's response): 53 s on 16 vCPUs (AMD EPYC).", "pydefect, finite-size charge corrections, 12 runs: 2 s each on 4 vCPUs (Intel Xeon), summing to 24 s.", "Its runs, timed or not, include those on the perfect crystal, and the semilocal search for the defect's structures."]}}